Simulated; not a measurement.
{"formula": "LaYCu2Bi4", "space_group": "P4mm", "property": "relaxed structure and formation energy", "method": {"name": "r²SCAN+rVV10", "program": "our DFT code"}, "notes": ["A learned potential took the relaxation's first steps, and DFT finished it. No distortion of lower symmetry was looked for, except any that an order of spins or orbitals brings, so the crystal may be unstable against one.", "The values with spin–orbit coupling rest on a further run, with no atom moved. All the others leave it out. In our tests on six compounds, our DFT code and VASP differed by 0.01 eV per atom on average in the coupling's effect on the formation energy.", "The hull is built from a list of measured and predicted phases of these elements, in the same method. Most of those were relaxed by a learned potential and then loosely by DFT, which in a few left the potential's cell as it was.", "In our tests the cohesive energies of 22 transition metals missed by 0.4 eV per atom on average, and a compound carries its elements' errors in proportion.", "Without spin–orbit coupling, which lowers free atoms of Tl, Pb, Bi and Po, the cohesive energy is too high.", "The states at the Fermi level are averaged over about 0.1 eV.", "A label such as Bi1 counts that element's sites, in the structure's order.", "Our list of phases has no other structure of this formula, so none was compared."], "values": {"formation_energy_eV_per_atom": -0.569, "energy_above_hull_meV_per_atom": 48, "cohesive_energy_eV_per_atom": 3.95, "band_gap_eV": 0.0, "states_at_fermi_level_per_eV_per_atom": 0.28, "unenhanced_sommerfeld_coefficient_mJ_per_K2_per_mol_of_atoms": 0.66, "density_g_per_cm3": 9.76, "volume_Å3_per_atom": 25.33, "magnetic_order": "none", "formation_energy_with_spin_orbit_eV_per_atom": -0.55, "band_gap_with_spin_orbit_eV": 0.0, "states_at_fermi_level_with_spin_orbit_per_eV_per_atom": 0.29, "dimensions_of_bonding": 3, "is_polar": true, "nearest_neighbours_Å": {"Cu–Bi": 2.73, "Y–Cu": 3.19, "Bi–Bi": 3.2, "La–Bi": 3.32}, "neighbours": {"La": "8 Bi (4 at 3.32 and 4 at 3.49 Å) and 4 Cu at 3.35 Å [1 more Bi at 4.00 Å]", "Y": "4 Cu at 3.19 Å and 8 Bi (4 at 3.28 and 4 at 3.40 Å) [1 more Bi at 3.81 Å]", "Cu": "4 Bi (2 at 2.73 and 2 at 2.74 Å), 2 Y at 3.19 Å, 4 Cu at 3.20 Å and 2 La at 3.35 Å", "Bi1": "4 Cu at 2.73 Å and 4 Y at 3.28 Å", "Bi2": "4 Cu at 2.74 Å and 4 La at 3.32 Å", "Bi3": "4 Bi at 3.20 Å, 2 Y at 3.40 Å and 2 La at 3.49 Å"}, "lowest_mixture_of_other_formulas": [{"formula": "LaBi2", "space_group": "C2/m", "share_of_atoms": 0.375, "formation_energy_eV_per_atom": -0.887, "structure_is_from": "our own calculations"}, {"formula": "YBi", "space_group": "Fm-3m", "share_of_atoms": 0.25, "formation_energy_eV_per_atom": -1.141, "structure_is_from": "the Materials Project"}, {"formula": "Cu", "share_of_atoms": 0.25}, {"formula": "Bi", "share_of_atoms": 0.125}], "energy_above_that_mixture_meV_per_atom": 48}, "structure": {"cell": {"a": 4.52, "c": 9.919}, "sites": [["La", "1a", 0, 0, 0], ["Y", "1b", 0.5, 0.5, 0.4764], ["Cu", "2c", 0.5, 0, 0.2489], ["Bi", "1a", 0, 0, 0.4032], ["Bi", "1b", 0.5, 0.5, 0.0919], ["Bi", "2c", 0.5, 0, 0.7319]], "relaxed_in": "r²SCAN+rVV10", "before_relaxation": {"source": "a calculated one from the Open Quantum Materials Database", "space_group": "P4mm", "cell": {"a": 4.573, "c": 9.911}, "sites": [["La", "1a", 0, 0, 0], ["Y", "1b", 0.5, 0.5, 0.4733], ["Cu", "2c", 0.5, 0, 0.2449], ["Bi", "1a", 0, 0, 0.4042], ["Bi", "1b", 0.5, 0.5, 0.0826], ["Bi", "2c", 0.5, 0, 0.7303]]}}, "notes_on_the_results": {"notes": ["The formation energy is relative to double hcp La, hcp Y (ferromagnetic in r²SCAN+rVV10, unlike the real metal; the moments lower that metal by about 40 meV per Y atom), fcc Cu and rhombohedral Bi.", "No lower state came from starting with parallel spins.", "Its electrons could fill whole bands, but these overlap the next by at least 1.17 eV."], "on_the_method": {"known_error": "On compounds with a large volume per atom in our tests, it missed measured formation enthalpies by 0.06 eV per atom and volumes by 1.7% on average. Its competing phases and elements may have used any of our builds. Put on one zero, their energies agreed within 0.13 meV per atom in nine of ten, but about one magnetic run in fifty ended in another state."}}, "run_times": {"relaxation_and_ground_state": ["The learned potential PET-MAD, first guess at the structure, which DFT may not use (8 atoms): 9 s on 4 vCPUs (AMD EPYC).", "Our DFT code, r²SCAN+rVV10 single point, 5 runs (8 atoms): from 12 s (192 k-points, light settings) to 20 s (432 k-points) on 4 vCPUs (AMD EPYC), summing to 81 s.", "Our DFT code, r²SCAN+rVV10 relaxation, 2 runs (8 atoms): 13 s (192 k-points, 5 steps) and 17 s (432 k-points, 4 steps) on 16 vCPUs (AMD EPYC).", "Our DFT code, r²SCAN+rVV10 single point with band energies (8 atoms, 216 k-points, bands at 115 k-points): 11 s on 16 vCPUs (AMD EPYC).", "Our DFT code, r²SCAN+rVV10 single point with density of states (8 atoms, 147 k-points, 1,176-point k-mesh for the density of states): 14 s on 16 vCPUs (AMD EPYC).", "Our DFT code, r²SCAN+rVV10+SOC single point with density of states (8 atoms, 147 k-points, 1,176-point k-mesh for the density of states): 42 s on 16 vCPUs (AMD EPYC).", "Together these used 32 vCPU-minutes."]}}